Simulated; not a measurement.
{"formula": "TlSr4Al2O9", "space_group": "I4/mmm", "property": "optical response and colour of a metal", "method": {"name": "r²SCAN", "program": "dft", "known_error": "In our tests on 21 metals, its reflectance near 633 nm missed the measured one by 4 percentage points in the median, but by 19 to 28 in copper, TiN and AuAl₂, and in an earlier test by 38 in VN."}, "notes": ["The spectrum is that of independent particles, without local fields or spin–orbit coupling. The free electrons' damping isn't calculated, but taken as 0.1 eV. The transitions between bands are smeared by 0.1 eV, and their lifetimes, which would smooth peaks and dips, are left out.", "A reflectance is a flat surface's at normal incidence, and the colour is that of its mirror reflection in daylight. They and ε are means over polarisations. The film is free-standing and has that mean ε, and the sunlight is AM1.5G. The sphere is far smaller than the wavelength, and a value for a range is a mean over photon energy. The dip is the lowest clear local minimum from 390 to 750 nm, and its place is only rough.", "These are the figures of the magnetic order that is given, and can change much with that order. The plasma energy and colour can be far off if the moments are false.", "The lowest plasmon is taken as the first energy at which ε₁ rises through zero with an ε₂ under 2, or under 5 if that zero is sharp. The strongest peak of energy loss can lie far higher.", "The remaining notes are on the crystal's structure and ground state.", "Without a U, r²SCAN can turn an insulating oxide or halide with moments into a metal.", "r²SCAN can give a metal moments that are too large, or that the real one lacks, and can choose the wrong order."], "caution": "The crystal's structure or ground state is in some doubt; see the notes after the results.", "values": {"unscreened_plasma_energy_of_free_electrons_eV": 1.79, "least_unscreened_plasma_energy_over_polarisations_eV": 0.05, "polarisation_of_plasmon_and_onset": "across c", "lowest_plasmon_eV": 1.18, "interband_onset_eV": null, "width_of_clear_window_above_plasmon_eV": 0.67, "reflectance_percent": {"450 nm": 11, "550 nm": 7, "633 nm": 13, "650 nm": 12}, "permittivity_at_633_nm": {"ε1": 3.9, "ε2": 1.4}, "dip_in_reflectance": {"wavelength_nm": 540, "reflectance_percent": 7}, "interband_ε2": {"0.5 eV": 2.1, "0.75 eV": 1.0, "1 eV": 1.4, "1.25 eV": 0.82, "1.5 eV": 0.33, "2 eV": 1.5, "3 eV": 1.0, "5 eV": 0.57}, "colour_CIELAB": {"L*": 36, "a*": 15, "b*": -6, "C*": 16}, "sunlight_absorbed_by_an_opaque_piece_percent": 84, "daylight_through_a_10_nm_film_percent": 89, "width_of_hyperbolic_range_eV": 0.58, "absorption_of_a_small_sphere_in_water_um2_per_um3": {"400 to 700 nm": 3.9, "700 to 1350 nm": 5.9}, "mean_interband_ε2_from_800_to_2500_nm": 0.96}, "structure": {"cell": {"a": 3.67, "c": 31.285}, "sites": [["Tl", "2a", 0, 0, 0], ["Sr", "4e", 0, 0, 0.2928], ["Sr", "4e", 0, 0, 0.4169], ["Al", "4e", 0, 0, 0.153], ["O", "2b", 0, 0, 0.5], ["O", "4e", 0, 0, 0.0655], ["O", "4e", 0, 0, 0.2119], ["O", "8g", 0, 0.5, 0.1435]], "relaxed_in": "r²SCAN", "starting_structure": "a guess, made by putting other elements into another crystal's structure, and relaxing or resizing it with learned potentials"}, "ground_state": {"method": "r²SCAN", "program": "dft", "energy_above_hull_meV_per_atom": 11, "magnetic_order": "ferromagnetic", "kind_of_order_is_decided_in_this_method": false}, "notes_on_the_results": {"notes": ["The free electrons' plasma energy is 1.79 eV (2.2 across c and 0.0 along c). The plasmon is given for light polarised across c, where the crystal conducts best. With the transitions between bands, the lowest plasmon lies at 1.18 eV, where that polarisation's ε₁ rises through zero and ε₂, with the free electrons' part, is 1.2. By axis, the lowest plasmons are: 1.18 eV across c and none under 8 eV along c.", "Up to 8 eV, the mean ε₂ of the transitions between bands has 6 peaks, of which the lowest in energy and the most prominent are 3.8 at 0.4 eV, 1.7 at 2.1 eV, 1.9 at 4.4 eV and 2.4 at 6.0 eV. For light polarised across c, the ε₂ of the transitions between bands is already over 1 at 0.3 eV, the lowest energy that is looked at, so no onset is given. But it falls under 1 higher up. Counting only energies below 5 eV, it stays there longest from 2.19 eV, and that stretch ends at 3.01 eV. It stays under 1 from the plasmon up to 1.85 eV, which is a clear window of 0.67 eV.", "At 633 nm, depending on the polarisation, it reflects 11% across c and 16% along c, a contrast of 4 points by the unrounded values.", "Between 0.5 and 5 eV, a small sphere of it in water absorbs with its most prominent peak at 0.79 eV, where its cross-section for each volume is 39 μm² per μm³ and ε is −3.2 + 1.4i for the polarisation that absorbs most. The sphere's plasmon needs ε₁ near −3.5 and a small ε₂.", "From 0.3 eV, the lowest energy that is looked at, to 0.88 eV the crystal is hyperbolic: ε₁ is negative for one polarisation and positive for another, and in both larger in size than ε₂. The loss matters least at 0.68 eV, where ε is −6.8 + 2.1i across c and 6.2 + 1.7i along c. Its upper end is set by the negative ε₁, and just beyond it ε is −1.6 + 1.7i across c.", "The remaining notes are on the crystal's structure and ground state.", "The crystal's relaxation began in space group Fmm2 with 16 atoms in the primitive cell, and ended within 0.03 Å of the higher symmetry of space group I4/mmm.", "The magnetic order is undecided, since the lowest states are too close to rank with confidence.", "The ground state's Fermi level lies about 0.6 eV below a gap of about 1.6 eV, with 1 hole between them for every 16 atoms."]}, "run_times": {"this_property": ["r²SCAN single point with independent-particle optics (16 atoms, 400 k-points, 100-point k-mesh for the optics, 144 bands, k·p interpolation between the k-points, spin-polarised): 3.0 min on 16 vCPUs (Intel Xeon)."]}}